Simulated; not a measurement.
{"subject": "Diffusion of Zr in place of Si, with one Si vacancy, along the (011) twin boundary of NiSi (MnP type)", "series": ["Vacancies, alone or with a guest, diffusing along the (011) twin boundary of NiSi (MnP type), in which the moving element changes", "Diffusion of Zr in place of Si, with one Si vacancy, along grain boundaries of NiSi (MnP type), in which the boundary changes"], "method": "Plane-wave PAW r²SCAN, at a cutoff of 480 eV, with no spin–orbit coupling, zero-point energy, tunnelling or entropy. The periodic cell has 160 sites and one defect, 8.3 Å from its images. Its size is fixed, as are the atoms at its second boundary, 14.4 Å away. The perfect crystal's cell has 96 sites, and meshes that are about as dense. A learned potential proposed the defect's forms and the hops between them, some of several atoms at once, within about 4.5 Å of the boundary. An optimiser of ours then relaxed on r²SCAN's forces the forms that might be lowest, and the forms and saddles of the lowest routes, aiming at 0.03 eV/Å, on 6 k-points and with a Gaussian smearing of 0.25 eV. Those runs had no spin. It passed by those of the host's hops that the potential, corrected by the case's DFT results, put about 0.3 eV or more under their route's top. Hops in which atoms pass from site to site in a ring round the cell, or that take an antisite about half its width from the rest of the defect, were left out. Each relaxed hop was traced from end to end, in steps that move no atom by more than about 1 Å, so a short one may have no points but its ends and its top. No frequencies were calculated. Each energy is a single point on 31 k-points, with a search for lower electronic states, extrapolated from a smearing of 0.15 eV. There the program solves a few k-points and interpolates to the rest, and the search's trials take a coarser mesh. The other methods are such single points on r²SCAN's deciding structures, on 31 k-points, scaled to their own volume of NiSi: PBEsol (360 eV, lengths × 0.9978) and RPBE (360 eV, lengths × 1.0162). Lengths, charges and moments are r²SCAN's. A route is a chain of hops that carries Zr on without end, at least partly along the named direction, and its migration barrier is its highest point over that defect's lowest form. A guest and its vacancy or extra atom travel together, within about half the cell's width, so routes on which they part are left out. Of the host's atoms only Si was sent from site to site, so forms and routes with antisites weren't sought, though any that turned up count. They could raise or lower the barrier. Each migration barrier counts from the lowest state in its own cell, so where the boundary binds the mover it can have a higher one than the crystal and still carry more.", "known_errors": "In random cases without a gap, a second search, twice as hard and on another potential, changed the easiest direction's value by 0.03 eV on average (2% of the mean value), and by over 0.1 eV in 4 of 32, and the other direction's by 0.02 eV on average (1% of the mean value), and by over 0.1 eV in 3 of 32. In tests, mostly of metals' grain boundaries, a new search in a cell of about twice the area changed the easiest direction's value by 0.15 eV on average (8% of the mean value), and by over 0.1 eV in 7 of 12, and the other direction's by 0.13 eV on average (6% of the mean value), and by over 0.1 eV in 3 of 11. One ordered boundary or interface at 0 K isn't a real one, which is more disordered and has many routes. ", "lab_check": "Too few measurements could be compared to pass or fail our migration barriers in conducting compounds. The mean error of r²SCAN was 1.56 eV for 3 loosely measured activation energies of guests in films of TiN (205% of their size, with all of ours too high). Such measurements disagree widely, and a film may have open gaps between its grains.", "clean_boundary": {"method": "r²SCAN", "crystal": "MnP type", "disorientation_deg": 62.13, "energy_J_m2": 0.279, "excess_volume_A": 0.04, "work_of_separation_J_m2": 3.16, "roomiest_hole_radius_A": 1.95, "roomiest_hole_radius_in_the_bulk_A": 1.93, "repeat_in_coincidence_cells": 1, "found_by": "A search of 854 trials on interatomic potentials, ranked by the learned PET-MAD, varied the grains' slide, the boundary's number of atoms and its repeat, at the crystal's composition. r²SCAN relaxed the lowest candidates, and this is the lowest of those that ended soundly, or the simplest that ties with it."}, "in_the_perfect_crystal": [{"defect": "Zr in place of Si, with one Si vacancy", "searched": {"PET-MAD": {"starts": 53, "forms": 34, "paths": 293}, "r²SCAN": {"forms": 6, "paths": 5, "further_tops_looked_at": 4}}, "forms": [{"form": "A", "Zr": {"neighbours_A": {"Ni": [2.57, 2.66, 2.8, 2.87, 2.92, 3.06, 3.15], "Si": [2.72, 2.81, 2.86, 2.91, 3.0]}, "next_atom_beyond_those_A": 3.32, "Voronoi_volume_A3": 17.2, "from_the_nearest_Si_site_A": 1.22, "Bader_charge_e": 1.67}, "emptiest_Si_site_before_it_was_emptied": {"neighbours_A": {"Ni": [2.26, 2.31, 2.31, 2.36, 2.39, 2.39], "Si": [2.65, 2.65]}, "next_atom_beyond_those_A": 3.16, "Voronoi_volume_A3": 12.3}, "nearest_atom_to_that_site_now_A": 1.63, "Zr_to_that_A": 1.63, "host_atoms_well_off_their_sites": 2, "over_the_lowest_form_eV": {"r²SCAN": 0.0}}, {"form": "B", "Zr": {"neighbours_A": {"Ni": [2.51, 2.66, 2.67, 2.79, 2.93, 3.04, 3.05], "Si": [2.62, 2.78, 2.82, 3.0]}, "next_atom_beyond_those_A": 3.23, "Voronoi_volume_A3": 16.4, "from_the_nearest_Si_site_A": 0.93, "Bader_charge_e": 1.64}, "emptiest_Si_site_before_it_was_emptied": {"neighbours_A": {"Ni": [2.26, 2.31, 2.31, 2.36, 2.39, 2.39], "Si": [2.65, 2.65]}, "next_atom_beyond_those_A": 3.16, "Voronoi_volume_A3": 12.3}, "nearest_atom_to_that_site_now_A": 1.67, "Zr_to_that_A": 2.34, "host_atoms_well_off_their_sites": 1, "over_the_lowest_form_eV": {"r²SCAN": 0.38}}, {"form": "C", "Zr": {"neighbours_A": {"Ni": [2.54, 2.59, 2.76, 2.81, 2.92, 2.94, 2.99], "Si": [2.62, 2.78, 2.88, 2.92, 2.97]}, "next_atom_beyond_those_A": 3.28, "Voronoi_volume_A3": 15.8, "from_the_nearest_Si_site_A": 0.81, "Bader_charge_e": 1.65}, "emptiest_Si_site_before_it_was_emptied": {"neighbours_A": {"Ni": [2.26, 2.31, 2.31, 2.36, 2.39, 2.39], "Si": [2.65, 2.65]}, "next_atom_beyond_those_A": 3.16, "Voronoi_volume_A3": 12.3}, "nearest_atom_to_that_site_now_A": 2.09, "Zr_to_that_A": 4.94, "host_atoms_well_off_their_sites": 1, "over_the_lowest_form_eV": {"r²SCAN": 0.88}}], "main_hops": [{"hop": 1, "between_forms": ["B", "C"], "atoms_that_move_A": [["Si", 2.0]], "Si_at_the_top": {"neighbours_A": {"Ni": [2.14, 2.15]}, "next_atom_beyond_those_A": 2.53, "Voronoi_volume_A3": 14.0, "Bader_charge_e": 0.64}, "top_over_its_two_ends_eV": {"r²SCAN": [0.97, 0.48]}, "top_over_the_lowest_form_eV": {"r²SCAN": 1.35}}], "lowest_route_in_any_direction": {"hops_in_a_repeat": 24, "repeat_A": 3.34, "highest_hop": 1, "migration_barrier_eV": {"r²SCAN": 1.35, "PBEsol": 1.24, "RPBE": 1.17}}}], "at_the_boundary": [{"defect": "Zr in place of Si, with one Si vacancy", "searched": {"PET-MAD": {"starts": 89, "forms": 168, "paths": 840}, "r²SCAN": {"forms": 39, "paths": 13, "further_tops_looked_at": 53}}, "forms": [{"form": "A", "Zr": {"height_A": 2.43, "neighbours_A": {"Ni": [2.56, 2.62, 2.73, 2.88, 2.97, 2.98], "Si": [2.72, 2.76, 2.86, 2.91, 2.92]}, "next_atom_beyond_those_A": 3.3, "Voronoi_volume_A3": 16.8, "from_the_nearest_Si_site_A": 1.58, "Bader_charge_e": 1.65}, "emptiest_Si_site_before_it_was_emptied": {"height_A": 3.84, "neighbours_A": {"Ni": [2.26, 2.29, 2.31, 2.36, 2.38, 2.38], "Si": [2.65, 2.69]}, "next_atom_beyond_those_A": 3.14, "Voronoi_volume_A3": 12.4}, "nearest_atom_to_that_site_now_A": 1.91, "Zr_to_that_A": 2.36, "host_atoms_well_off_their_sites": 1, "over_the_lowest_form_eV": {"r²SCAN": 0.0}}, {"form": "B", "Zr": {"height_A": 2.78, "neighbours_A": {"Ni": [2.55, 2.65, 2.75, 2.82, 2.97, 2.99, 3.2, 3.24], "Si": [2.69, 2.84, 2.87, 2.9, 2.96, 3.25]}, "next_atom_beyond_those_A": 3.71, "Voronoi_volume_A3": 16.8, "from_the_nearest_Si_site_A": 1.41, "Bader_charge_e": 1.64}, "emptiest_Si_site_before_it_was_emptied": {"height_A": 3.84, "neighbours_A": {"Ni": [2.26, 2.29, 2.31, 2.36, 2.38, 2.38], "Si": [2.65, 2.69]}, "next_atom_beyond_those_A": 3.14, "Voronoi_volume_A3": 12.4}, "nearest_atom_to_that_site_now_A": 1.48, "Zr_to_that_A": 1.48, "host_atoms_well_off_their_sites": 1, "over_the_lowest_form_eV": {"r²SCAN": 0.05}}, {"form": "C", "Zr": {"height_A": 1.3, "neighbours_A": {"Ni": [2.55, 2.61, 2.76, 2.77, 2.79, 2.8, 3.01], "Si": [2.66, 2.82, 2.82, 2.82, 3.0, 3.03, 3.17]}, "next_atom_beyond_those_A": 3.47, "Voronoi_volume_A3": 15.3, "from_the_nearest_Si_site_A": 0.81, "Bader_charge_e": 1.63}, "emptiest_Si_site_before_it_was_emptied": {"height_A": 1.96, "neighbours_A": {"Ni": [2.22, 2.24, 2.3, 2.34, 2.38, 2.52], "Si": [2.61, 2.69]}, "next_atom_beyond_those_A": 3.15, "Voronoi_volume_A3": 12.2}, "nearest_atom_to_that_site_now_A": 1.27, "Zr_to_that_A": 3.65, "host_atoms_well_off_their_sites": 1, "over_the_lowest_form_eV": {"r²SCAN": 0.08}}, {"form": "D", "Zr": {"height_A": 0.9, "neighbours_A": {"Ni": [2.52, 2.53, 2.68, 2.69, 2.8, 2.84, 3.01], "Si": [2.64, 2.78, 2.8, 2.88]}, "next_atom_beyond_those_A": 3.18, "Voronoi_volume_A3": 15.3, "from_the_nearest_Si_site_A": 0.55, "Bader_charge_e": 1.63}, "emptiest_Si_site_before_it_was_emptied": {"height_A": 1.96, "neighbours_A": {"Ni": [2.22, 2.24, 2.3, 2.34, 2.38, 2.52], "Si": [2.61, 2.69]}, "next_atom_beyond_those_A": 3.15, "Voronoi_volume_A3": 12.2}, "nearest_atom_to_that_site_now_A": 1.24, "Zr_to_that_A": 3.26, "host_atoms_well_off_their_sites": 2, "over_the_lowest_form_eV": {"r²SCAN": 0.78}}, {"form": "E", "Zr": {"height_A": 0.73, "neighbours_A": {"Ni": [2.5, 2.61, 2.8, 2.89, 2.94, 3.0, 3.06], "Si": [2.74, 2.78, 2.84, 3.01]}, "next_atom_beyond_those_A": 3.19, "Voronoi_volume_A3": 17.6, "from_the_nearest_Si_site_A": 0.88, "Bader_charge_e": 1.68}, "emptiest_Si_site_before_it_was_emptied": {"height_A": 0.95, "neighbours_A": {"Ni": [2.31, 2.32, 2.33, 2.34, 2.36, 2.38], "Si": [2.59, 2.61]}, "next_atom_beyond_those_A": 3.15, "Voronoi_volume_A3": 12.4}, "nearest_atom_to_that_site_now_A": 1.97, "Zr_to_that_A": 2.79, "host_atoms_well_off_their_sites": 1, "over_the_lowest_form_eV": {"r²SCAN": 0.97}}, {"form": "F", "Zr": {"height_A": 0.55, "neighbours_A": {"Ni": [2.5, 2.69, 2.89, 2.92, 3.05, 3.15, 3.15], "Si": [2.76, 2.83, 2.91, 3.04, 3.12]}, "next_atom_beyond_those_A": 3.3, "Voronoi_volume_A3": 18.2, "from_the_nearest_Si_site_A": 1.16, "Bader_charge_e": 1.68}, "emptiest_Si_site_before_it_was_emptied": {"height_A": 0.95, "neighbours_A": {"Ni": [2.31, 2.32, 2.33, 2.34, 2.36, 2.38], "Si": [2.59, 2.61]}, "next_atom_beyond_those_A": 3.15, "Voronoi_volume_A3": 12.4}, "nearest_atom_to_that_site_now_A": 1.76, "Zr_to_that_A": 2.7, "host_atoms_well_off_their_sites": 2, "over_the_lowest_form_eV": {"r²SCAN": 0.98}}, {"form": "G", "Zr": {"height_A": 1.13, "neighbours_A": {"Ni": [2.5, 2.5, 2.53, 2.54, 2.59, 2.61], "Si": [2.78, 2.84, 3.02]}, "next_atom_beyond_those_A": 3.15, "Voronoi_volume_A3": 15.2, "from_the_nearest_Si_site_A": 0.26, "Bader_charge_e": 1.64}, "emptiest_Si_site_before_it_was_emptied": {"height_A": 0.95, "neighbours_A": {"Ni": [2.31, 2.32, 2.33, 2.34, 2.36, 2.38], "Si": [2.59, 2.61]}, "next_atom_beyond_those_A": 3.15, "Voronoi_volume_A3": 12.4}, "nearest_atom_to_that_site_now_A": 2.29, "Zr_to_that_A": 3.18, "over_the_lowest_form_eV": {"r²SCAN": 1.1}}], "main_hops": [{"hop": 1, "between_forms": ["F", "G"], "atoms_that_move_A": [["Zr", 2.56], ["Ni", 1.9], ["Ni", 0.84], ["Si", 0.83]], "Zr_at_the_top": {"height_A": 1.03, "neighbours_A": {"Ni": [2.38, 2.41, 2.49, 2.77, 2.89, 2.89], "Si": [2.72, 2.87, 2.95]}, "next_atom_beyond_those_A": 3.03, "Voronoi_volume_A3": 16.1, "Bader_charge_e": 1.61}, "top_over_its_two_ends_eV": {"r²SCAN": [0.64, 0.51]}, "top_over_the_lowest_form_eV": {"r²SCAN": 1.62}}, {"hop": 2, "between_forms": ["one that isn't listed", "one that isn't listed"], "atoms_that_move_A": [["Si", 2.48]], "Si_at_the_top": {"height_A": 2.81, "neighbours_A": {"Ni": [2.13, 2.15]}, "next_atom_beyond_those_A": 2.46, "Voronoi_volume_A3": 13.8, "Bader_charge_e": 0.58}, "top_over_the_lowest_form_eV": {"r²SCAN": 1.69}}, {"hop": 3, "between_forms": ["one that isn't listed", "one that isn't listed"], "atoms_that_move_A": [["Si", 2.36]], "Si_at_the_top": {"height_A": 1.45, "neighbours_A": {"Ni": [2.14, 2.18]}, "next_atom_beyond_those_A": 2.47, "Voronoi_volume_A3": 14.5, "Bader_charge_e": 0.45}, "top_over_the_lowest_form_eV": {"r²SCAN": 1.69}}, {"hop": 4, "between_forms": ["one that isn't listed", "one that isn't listed"], "atoms_that_move_A": [["Si", 2.9], ["Ni", 1.23]], "Si_at_the_top": {"height_A": 1.26, "neighbours_A": {"Ni": [2.12, 2.16, 2.35, 2.47, 2.56], "Si": [2.61]}, "next_atom_beyond_those_A": 2.74, "Voronoi_volume_A3": 13.0, "Bader_charge_e": 0.6}, "top_over_the_lowest_form_eV": {"r²SCAN": 1.77}}, {"hop": 5, "between_forms": ["D", "E"], "atoms_that_move_A": [["Si", 2.93], ["Ni", 1.4]], "Si_at_the_top": {"height_A": 0.27, "neighbours_A": {"Ni": [2.18, 2.21, 2.3, 2.61], "Si": [2.51, 2.72]}, "next_atom_beyond_those_A": 2.76, "Voronoi_volume_A3": 14.2, "Bader_charge_e": 0.37}, "top_over_its_two_ends_eV": {"r²SCAN": [1.02, 0.82]}, "top_over_the_lowest_form_eV": {"r²SCAN": 1.79}}], "lowest_route_along_[100]": {"hops_in_a_repeat": 28, "repeat_A": {"[100]": 5.11, "[01-1]": 6.5}, "highest_hop": 5, "migration_barrier_eV": {"r²SCAN": 1.79, "PBEsol": 1.8, "RPBE": 1.58}}, "lowest_route_along_[01-1]": {"hops_in_a_repeat": 28, "repeat_A": {"[100]": 5.11, "[01-1]": 6.5}, "highest_hop": 5, "migration_barrier_eV": {"r²SCAN": 1.79, "PBEsol": 1.8, "RPBE": 1.58}}}], "result": {"in the perfect crystal": {"migration_barrier_eV": {"r²SCAN": 1.35, "PBEsol": 1.24, "RPBE": 1.17}}, "along [100]": {"migration_barrier_eV": {"r²SCAN": 1.79, "PBEsol": 1.8, "RPBE": 1.58}}, "along [01-1]": {"migration_barrier_eV": {"r²SCAN": 1.79, "PBEsol": 1.8, "RPBE": 1.58}}, "segregation_energy_eV_negative_if_bound": {"r²SCAN": -0.29, "PBEsol": -0.29, "RPBE": -0.3}, "easiest_top_over_the_lowest_state_in_the_perfect_crystal_eV": {"r²SCAN": 1.5, "PBEsol": 1.51, "RPBE": 1.28}, "easiest_direction_less_the_perfect_crystal_eV": {"r²SCAN": 0.44, "PBEsol": 0.57, "RPBE": 0.4}, "agreement": "The methods agree on the sign. In r²SCAN, PBEsol and RPBE the migration barrier is higher along the boundary. They span 0.17 eV, or 30% of the largest.", "with_the_segregation_energy_counted": {"about": "That difference plus the segregation energy is the change in the activation energy of the flux that this defect carries, while it's dilute and in equilibrium with the perfect crystal. A strongly bound one soon fills its sites, and then gains less. Another defect may carry more.", "easiest_direction_less_the_perfect_crystal_eV": {"r²SCAN": 0.15, "PBEsol": 0.27, "RPBE": 0.11}, "agreement": "The methods agree on the sign. In r²SCAN, PBEsol and RPBE that flux has a higher activation energy along the boundary. They span 0.16 eV, or 59% of the largest."}, "log10_rates": {"about": "The common logarithm of (kT/h) exp(−E/kT), per second, with that migration barrier as E. The prefactor is assumed, and entropies and correlation are left out, so it may be off by a few powers of ten. It's for a defect that is already there.", "at_100_C": {"easiest direction": {"r²SCAN": -11.3, "PBEsol": -11.4, "RPBE": -8.4, "spread": 3.0}, "perfect crystal": {"r²SCAN": -5.3, "PBEsol": -3.9, "RPBE": -2.9, "spread": 2.4}}, "at_400_C": {"easiest direction": {"r²SCAN": -0.3, "PBEsol": -0.3, "RPBE": 1.3, "spread": 1.6}, "perfect crystal": {"r²SCAN": 3.0, "PBEsol": 3.9, "RPBE": 4.4, "spread": 1.4}}}}, "structures": {"of": "Zr in place of Si, with one Si vacancy, at the boundary, relaxed in r²SCAN", "cell_A": [[5.111, 6.4961, 0.0], [-5.111, 6.4961, 0.0], [0.0, 0.0, 28.746]], "boundary_at_z_A": 14.37, "symbols": "Ni Ni Ni Ni Ni Ni Ni Ni Si Si Si Si Si Si Si Si Si Si Si Si Si Si Si Si Ni Ni Ni Ni Ni Ni Ni Ni Ni Ni Ni Ni Ni Ni Ni Ni Ni Ni Ni Ni Ni Ni Ni Ni Ni Ni Ni Ni Ni Ni Ni Ni Ni Ni Ni Ni Ni Ni Ni Ni Ni Ni Ni Ni Ni Ni Ni Ni Ni Ni Ni Ni Ni Ni Ni Ni Ni Ni Ni Ni Ni Ni Ni Ni Ni Ni Ni Ni Ni Ni Ni Ni Si Si Si Si Si Si Si Si Si Si Si Si Si Si Si Si Si Si Si Si Si Si Si Si Si Si Si Si Si Si Si Si Si Si Si Si Si Si Si Si Si Si Si Si Si Si Si Si Si Si Si Si Si Si Si Si Si Si Si Si Si Si Zr", "lowest_form_A": [[1.28, 5.98, 0.0], [3.83, 2.73, 0.0], [3.83, 5.33, 0.0], [1.28, 2.09, 0.0], [1.28, 12.48, 0.0], [3.83, 9.23, 0.0], [3.83, 11.83, 0.0], [1.28, 8.58, 0.0], [4.71, 0.76, 0.95], [0.4, 4.01, 0.95], [2.26, 5.54, 1.96], [2.85, 2.29, 1.96], [4.82, 2.29, 26.79], [0.29, 5.54, 26.79], [2.96, 0.76, 27.8], [2.15, 4.01, 27.8], [4.71, 7.26, 0.95], [0.4, 10.51, 0.95], [2.26, 12.04, 1.96], [2.85, 8.79, 1.96], [4.82, 8.79, 26.79], [0.29, 12.04, 26.79], [2.96, 7.26, 27.8], [2.15, 10.51, 27.8], [1.22, 0.97, 2.69], [3.9, 4.22, 2.69], [3.8, 0.42, 3.07], [1.32, 3.67, 3.07], [3.89, 5.97, 5.58], [1.25, 2.73, 5.6], [3.79, 2.17, 5.96], [1.35, 5.42, 5.96], [1.33, 4.37, 8.56], [3.93, 1.14, 8.44], [1.3, 0.47, 8.7], [3.85, 3.72, 8.69], [1.26, 5.66, 11.24], [3.94, 2.42, 11.15], [3.77, 6.08, 11.71], [1.18, 3.03, 11.76], [3.89, 0.54, 14.34], [1.17, 3.86, 14.28], [1.28, 1.22, 14.55], [3.76, 4.44, 14.54], [3.83, 5.45, 17.08], [1.2, 2.2, 17.08], [1.28, 6.03, 17.43], [3.76, 2.79, 17.44], [1.21, 0.52, 19.96], [3.84, 3.76, 19.96], [1.29, 4.35, 20.29], [3.77, 1.1, 20.3], [3.85, 2.08, 22.82], [1.22, 5.33, 22.82], [3.78, 5.92, 23.16], [1.3, 2.67, 23.16], [3.86, 0.41, 25.68], [1.23, 3.66, 25.67], [1.33, 0.96, 26.05], [3.77, 4.21, 26.06], [1.22, 7.46, 2.69], [3.9, 10.72, 2.69], [3.8, 6.92, 3.06], [1.32, 10.17, 3.06], [3.88, 12.47, 5.6], [1.27, 9.23, 5.58], [3.8, 8.67, 5.95], [1.34, 11.92, 5.95], [1.23, 10.89, 8.53], [3.87, 7.64, 8.64], [1.32, 6.98, 8.63], [3.86, 10.22, 8.74], [1.21, 12.06, 11.33], [3.9, 8.8, 11.26], [2.56, 13.84, 12.35], [1.34, 9.28, 11.75], [3.8, 7.04, 14.21], [1.2, 10.27, 14.26], [1.28, 7.7, 14.44], [3.72, 10.89, 14.64], [3.84, 11.95, 17.1], [1.2, 8.69, 17.08], [1.27, 12.52, 17.45], [3.76, 9.28, 17.39], [1.21, 7.01, 19.96], [3.84, 10.26, 19.95], [1.29, 10.84, 20.3], [3.77, 7.6, 20.29], [3.86, 8.58, 22.82], [1.22, 11.83, 22.82], [3.78, 12.41, 23.16], [1.3, 9.17, 23.16], [3.86, 6.9, 25.68], [1.23, 10.15, 25.67], [1.33, 7.46, 26.05], [3.77, 10.7, 26.06], [0.36, 5.6, 3.86], [4.77, 2.36, 3.86], [2.92, 4.03, 4.8], [2.21, 0.8, 4.8], [4.82, 4.1, 6.69], [0.31, 0.85, 6.71], [3.01, 5.7, 7.7], [2.17, 2.42, 7.71], [4.74, 5.71, 9.63], [0.44, 2.47, 9.66], [2.78, 4.22, 10.59], [2.87, 0.4, 10.29], [5.22, 0.88, 12.4], [2.08, 5.74, 13.35], [2.89, 2.73, 13.38], [0.35, 5.73, 15.32], [4.7, 2.47, 15.33], [2.87, 0.9, 16.34], [2.15, 4.14, 16.31], [4.72, 0.84, 18.22], [0.32, 4.09, 18.2], [2.16, 2.46, 19.16], [2.89, 5.71, 19.17], [0.33, 2.4, 21.07], [4.72, 5.65, 21.08], [2.17, 0.78, 22.04], [2.9, 4.03, 22.04], [0.36, 0.72, 23.95], [4.73, 3.97, 23.95], [2.89, 2.34, 24.9], [2.2, 5.58, 24.9], [0.36, 12.1, 3.85], [4.77, 8.85, 3.86], [2.93, 10.54, 4.8], [2.22, 7.29, 4.79], [4.83, 10.58, 6.75], [0.36, 7.36, 6.64], [2.95, 12.12, 7.69], [2.21, 8.96, 7.71], [4.78, 12.18, 9.5], [0.49, 9.01, 9.59], [2.31, 7.52, 10.56], [-0.3, 10.68, 12.44], [5.37, 7.51, 12.42], [2.07, 12.21, 13.68], [2.98, 9.02, 13.38], [0.3, 12.26, 15.36], [4.7, 8.96, 15.3], [2.84, 7.38, 16.27], [2.14, 10.64, 16.34], [4.71, 7.34, 18.2], [0.32, 10.58, 18.22], [2.17, 8.95, 19.16], [2.89, 12.21, 19.18], [0.34, 8.9, 21.08], [4.73, 12.15, 21.07], [2.17, 7.28, 22.04], [2.9, 10.53, 22.04], [0.36, 7.22, 23.95], [4.73, 10.47, 23.95], [2.9, 8.83, 24.9], [2.2, 12.08, 24.9], [-1.11, 4.77, 11.94]], "top_of_the_easiest_route_A": [[1.28, 5.98, 0.0], [3.83, 2.73, 0.0], [3.83, 5.33, 0.0], [1.28, 2.09, 0.0], [1.28, 12.48, 0.0], [3.83, 9.23, 0.0], [3.83, 11.83, 0.0], [1.28, 8.58, 0.0], [4.71, 0.76, 0.95], [0.4, 4.01, 0.95], [2.26, 5.54, 1.96], [2.85, 2.29, 1.96], [4.82, 2.29, 26.79], [0.29, 5.54, 26.79], [2.96, 0.76, 27.8], [2.15, 4.01, 27.8], [4.71, 7.26, 0.95], [0.4, 10.51, 0.95], [2.26, 12.04, 1.96], [2.85, 8.79, 1.96], [4.82, 8.79, 26.79], [0.29, 12.04, 26.79], [2.96, 7.26, 27.8], [2.15, 10.51, 27.8], [1.22, 0.96, 2.69], [3.89, 4.2, 2.69], [3.79, 0.4, 3.07], [1.31, 3.65, 3.07], [3.86, 5.89, 5.59], [1.23, 2.64, 5.58], [3.78, 2.06, 5.92], [1.31, 5.31, 5.93], [1.23, 4.3, 8.48], [3.84, 1.04, 8.42], [1.3, 0.46, 8.78], [3.79, 3.69, 8.78], [1.17, 5.84, 11.09], [3.87, 2.66, 11.28], [3.8, 5.27, 11.61], [1.29, 2.01, 11.62], [3.9, 0.54, 14.47], [1.3, 3.7, 14.47], [1.32, 1.12, 14.15], [3.87, 4.42, 14.16], [3.83, 6.14, 17.04], [1.27, 2.89, 17.03], [1.33, 5.55, 17.59], [3.79, 2.38, 17.43], [1.28, 0.5, 20.07], [3.86, 3.75, 20.07], [1.3, 4.4, 20.15], [3.85, 1.16, 20.08], [3.9, 2.19, 22.78], [1.23, 5.45, 22.78], [3.8, 5.99, 23.16], [1.33, 2.74, 23.17], [3.87, 0.43, 25.68], [1.25, 3.67, 25.68], [1.34, 0.98, 26.06], [3.77, 4.22, 26.06], [1.22, 7.45, 2.69], [3.89, 10.7, 2.69], [3.79, 6.9, 3.07], [1.31, 10.14, 3.07], [3.86, 12.39, 5.58], [1.23, 9.14, 5.57], [3.79, 8.56, 5.93], [1.3, 11.8, 5.92], [1.23, 10.78, 8.46], [3.85, 7.53, 8.46], [1.3, 6.95, 8.74], [3.77, 10.18, 8.73], [1.23, 12.39, 11.3], [3.9, 9.14, 11.29], [3.78, 11.78, 11.62], [1.3, 8.53, 11.58], [3.95, 6.99, 14.55], [1.3, 10.46, 14.56], [0.93, 7.36, 15.86], [3.85, 10.73, 14.12], [3.91, 12.66, 17.14], [1.24, 9.47, 17.03], [1.41, 12.09, 17.47], [3.79, 8.85, 17.46], [1.29, 6.99, 20.08], [3.84, 10.23, 20.13], [1.29, 10.9, 20.13], [3.84, 7.65, 20.1], [3.91, 8.7, 22.78], [1.22, 11.94, 22.8], [3.8, 12.5, 23.18], [1.32, 9.24, 23.16], [3.87, 6.92, 25.68], [1.24, 10.17, 25.68], [1.34, 7.47, 26.06], [3.77, 10.72, 26.06], [0.35, 5.58, 3.84], [4.76, 2.33, 3.84], [2.91, 3.95, 4.79], [2.17, 0.7, 4.79], [4.74, 3.99, 6.71], [0.35, 0.75, 6.71], [2.92, 5.59, 7.67], [2.17, 2.36, 7.67], [4.74, 5.64, 9.57], [0.32, 2.39, 9.56], [2.19, 3.93, 10.55], [2.91, 0.7, 10.52], [0.35, 3.95, 12.38], [4.69, 0.81, 12.34], [2.95, 2.46, 13.37], [0.16, 5.31, 15.56], [4.71, 2.59, 15.29], [2.28, 0.97, 16.25], [2.82, 4.32, 16.2], [5.49, 1.07, 18.13], [-0.26, 4.2, 18.2], [2.16, 2.49, 19.14], [2.98, 5.74, 19.15], [0.42, 2.46, 21.05], [4.72, 5.72, 21.04], [2.28, 0.87, 22.04], [2.86, 4.12, 22.05], [0.36, 0.81, 23.96], [4.76, 4.06, 23.96], [2.92, 2.36, 24.89], [2.21, 5.61, 24.89], [0.34, 12.07, 3.84], [4.76, 8.82, 3.84], [2.91, 10.44, 4.79], [2.19, 7.2, 4.79], [4.76, 10.5, 6.69], [0.35, 7.25, 6.68], [2.89, 12.09, 7.64], [2.17, 8.83, 7.66], [4.68, 12.13, 9.49], [0.36, 8.87, 9.54], [2.19, 10.42, 10.56], [2.9, 7.2, 10.59], [0.4, 10.49, 12.46], [4.68, 7.22, 12.46], [2.24, 12.18, 13.37], [2.44, 8.6, 14.64], [0.44, 12.32, 15.41], [4.82, 8.87, 15.38], [2.96, 10.71, 16.28], [5.4, 7.48, 18.1], [-0.29, 10.8, 18.11], [2.17, 8.99, 19.13], [2.98, 12.21, 19.21], [0.42, 8.96, 21.04], [4.72, 12.22, 21.07], [2.28, 7.38, 22.05], [2.86, 10.63, 22.08], [0.36, 7.31, 23.96], [4.77, 10.56, 23.96], [2.92, 8.86, 24.89], [2.2, 12.11, 24.9], [1.78, 6.16, 13.53]]}, "run_times": ["search for forms and paths on the learned potential PET-MAD, 2 runs (95 to 159 atoms): 32 to 5,953 s each on 16 vCPUs (AMD EPYC, AMD EPYC 9755).", "r²SCAN relaxations of forms, paths and saddles in the DFT code, 26 runs (95 to 159 atoms): 10 to 154 s each on one H100.", "force constants on the learned potential PET-MAD, from which DFT's optimiser starts, 19 runs (95 to 159 atoms): 37 to 308 s each on 8 vCPUs (AMD EPYC, AMD EPYC 9755, Intel Xeon).", "search for forms and paths on the learned potential PET-MAD, 19 runs (95 to 159 atoms): 1 to 1,160 s each on 8 vCPUs (AMD EPYC, AMD EPYC 9755, Intel Xeon).", "r²SCAN single point, with a search for lower electronic states, in the DFT code, 12 runs (159 atoms): 45 to 61 s each on one H100.", "PBEsol stresses of the perfect crystal, for its lattice, in the DFT code (8 atoms): 54 s on 16 vCPUs (AMD EPYC).", "PBEsol single point, with a search for lower electronic states, in the DFT code, 4 runs (159 atoms): 22 to 32 s each on one H100.", "RPBE stresses of the perfect crystal, for its lattice, in the DFT code (8 atoms): 49 s on 16 vCPUs (AMD EPYC).", "RPBE single point, with a search for lower electronic states, in the DFT code, 5 runs (159 to 160 atoms): 20 to 32 s each on one H100.", "r²SCAN single point, with a search for lower electronic states, in the DFT code (160 atoms): 42 s on one H200.", "PBEsol single point, with a search for lower electronic states, in the DFT code (160 atoms): 29 s on one H200.", "r²SCAN relaxations of forms, paths and saddles in the DFT code, 8 runs (95 atoms): 217 to 639 s each on 8 vCPUs (AMD EPYC 9755).", "r²SCAN single point, with a search for lower electronic states, in the DFT code, 5 runs (95 to 96 atoms): 413 to 824 s each on 8 vCPUs (AMD EPYC, AMD EPYC 9755).", "PBEsol single point, with a search for lower electronic states, in the DFT code, 3 runs (95 to 96 atoms): 172 to 317 s each on 8 vCPUs (AMD EPYC, AMD EPYC 9755).", "RPBE single point, with a search for lower electronic states, in the DFT code, 3 runs (95 to 96 atoms): 156 to 283 s each on 8 vCPUs (AMD EPYC, AMD EPYC 9755)."]}